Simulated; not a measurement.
{"reaction": "PH2(SMe) → PH2 + SMe", "what": "Loss of SMe from (methanethiolato)phosphine as a radical, in the gas", "ligands": {"SMe": "methanethiolato"}, "about": "Each species is calculated as one uncharged molecule in vacuum, in its lowest form found, whatever its form in a real solid, liquid or vapour. Molecules are chosen to fill series, and some have never been made.", "series": ["Loss of SMe from MH2(SMe) as a radical, in the gas", "Loss of X from PH2X as a radical, in the gas", "Loss of SMe from P(SMe)Z2 as a radical, in the gas"], "method": {"program": "The DFT code, in Gaussian basis sets, with all electrons and scalar relativity (X2C).", "structures": "Shapes, conformers and spins were searched with the learned potential OrbMol-v2. The lowest few of each spin were then relaxed in PBE0-D3(BJ), which also gave the harmonic vibrations. That used x2c-TZVPPall on C and H, and the energies' basis on other atoms.", "energies": "Single points on those structures, each with a search for lower electronic states, in x2c-TZVPPall (quadruple zeta from K on) with added diffuse functions, and with no counterpoise correction. Open shells are unrestricted, and so is a singlet where that lowers it. Each species has the spin that is lowest in ωB97M-V, which is the main method. ωB97M(2) is a double hybrid.", "CCSD(T)": "On restricted Hartree–Fock orbitals, in x2c-TZVPPall, plus MP2's change on going to x2c-QZVPPall with added diffuse functions. Hf to Hg instead have cc-pwCVTZ-PP and cc-pwCVQZ-PP, with core potentials. The valence is correlated, with any shells just under it, and the rest is frozen. It isn't extrapolated to a complete basis.", "thermal_terms": "An ideal gas at 1 bar, of rigid rotors with PBE0-D3(BJ)'s unscaled harmonic vibrations. The entropy of modes under about 100 cm⁻¹ is damped by Grimme's formula. Only one conformer counts, so entropies and free energies of floppy molecules are rough. All the methods share these terms, and the spin–orbit shift.", "charges_and_bond_orders": "Intrinsic charges and spin populations come from the DFT code's own form of intrinsic atomic orbitals, and bond orders are Wiberg–Mayer indices in similar orbitals.", "spin_orbit_coupling": "Only degenerate radicals' first-order lowering is counted, from their PBE0 orbitals, or for a free atom from the DFT code's built-in PBE atom."}, "check_against_measurements": "This reaction counts as unchecked, as the check had too few cases like it. On 36 measured main-group bond enthalpies (nearly all to H, halogens or alkyls, and none of them to Ga or In), ωB97M-V is off by a mean of 10 kJ/mol (3.1%), and passes the marks that were set beforehand.", "check_of_the_search": "Of 139 random reactions that were searched again, with 2.5 times the effort and other random starts, 0 of 263 species and 2 of 32 saddles came out over 4 kJ/mol lower. The largest fall in a barrier was 41 kJ/mol (13%). The reaction enthalpies moved by a mean of 0.1 kJ/mol (0.04%). That leaves out 1 whose repeat hadn't ended.", "products_less_reactants": {"enthalpy_at_298_K_kJ_per_mol": {"ωB97M-V": 271.0, "PBE0-D3(BJ)": 265.6, "r²SCAN-D4": 255.5, "ωB97M(2)": 270.3, "CCSD(T)": 261.5}, "agreement": "The 5 values agree on its sign. They span 16 kJ/mol, or 6% of ωB97M-V's.", "its_parts_kJ_per_mol": {"ωB97M-V electronic energy": 287.9, "spin–orbit shift": -2.2, "PBE0-D3(BJ) zero-point energy": -20.2, "heating to 298 K": 5.6}, "PBE0-D3(BJ)_entropy_at_298_K_J_per_mol_K": 157, "ωB97M-V_Gibbs_energy_at_1_bar_kJ_per_mol": {"298 K": 224, "500 K": 192, "700 K": 161}, "D3(BJ)_dispersion's_part_of_PBE0's_value_kJ_per_mol": 8.0}, "the_broken_bond_in_PBE0-D3(BJ)": {"ligand": "SMe", "distances_Å": {"P–S": 2.095}, "bond_order": 1.04, "relaxed_force_constant_N_per_m": 235, "ligand's_intrinsic_charge_e": -0.1, "ligand's_Bader_charge_e": -0.36, "electronic_energy_to_part_the_unrelaxed_fragments_kJ_per_mol": 283, "their_relaxation_afterwards_kJ_per_mol": {"the rest": 0, "the ligand": -1}}, "ceilings_on_the_rate": {"method": "A rough ceiling, as no path was searched: the equilibrium constant, times the rate at which the two products would rejoin if every collision of hard spheres 5 Å across did so, and at most kT/h. A barrier to rejoining, a change of spin or the need to line up makes the real rate lower, perhaps by powers of ten. It's the forward rate alone, in the high-pressure limit, so a small molecule at a reactor's pressure can be far slower, and a surface far faster. The rates aren't checked against measurements, and an error of 10 kJ/mol changes one 8-fold at 300 °C. The methods share their entropies, whose error can be tenfold too, and isn't in the spread.", "200 °C": {"log10_of_the_rate_per_s": {"ωB97M-V": -11.7, "PBE0-D3(BJ)": -11.1, "r²SCAN-D4": -10.0, "ωB97M(2)": -11.7, "CCSD(T)": -10.7}, "spread_across_methods_in_powers_of_ten": 1.7, "in_ωB97M-V": {"set_by": "the products' parting", "ΔH_kJ_per_mol": 271, "log10_of_the_prefactor_of_exp(−ΔH/RT)_per_s": 18.2}}, "300 °C": {"log10_of_the_rate_per_s": {"ωB97M-V": -6.6, "PBE0-D3(BJ)": -6.1, "r²SCAN-D4": -5.1, "ωB97M(2)": -6.5, "CCSD(T)": -5.7}, "spread_across_methods_in_powers_of_ten": 1.4, "in_ωB97M-V": {"set_by": "the products' parting", "ΔH_kJ_per_mol": 271, "log10_of_the_prefactor_of_exp(−ΔH/RT)_per_s": 18.1}}, "400 °C": {"log10_of_the_rate_per_s": {"ωB97M-V": -2.9, "PBE0-D3(BJ)": -2.5, "r²SCAN-D4": -1.7, "ωB97M(2)": -2.9, "CCSD(T)": -2.2}, "spread_across_methods_in_powers_of_ten": 1.2, "in_ωB97M-V": {"set_by": "the products' parting", "ΔH_kJ_per_mol": 270, "log10_of_the_prefactor_of_exp(−ΔH/RT)_per_s": 18.0}}}, "species": [{"species": "PH2(SMe)", "name": "(methanethiolato)phosphine", "formula": "CH5PS", "spin": "singlet", "starts_relaxed": {"by the learned potential": 24, "by DFT, until clearly higher": 4}, "in_PBE0-D3(BJ)": {"bonds_to_the_centre": [{"ligand": "H", "count": 2, "distances_Å": {"P–H": 1.423}, "bond_order": 0.96, "relaxed_force_constant_N_per_m": 321, "ligand's_intrinsic_charge_e": -0.02}, {"ligand": "SMe", "count": 1, "distances_Å": {"P–S": 2.095}, "bond_order": 1.04, "relaxed_force_constant_N_per_m": 235, "ligand's_intrinsic_charge_e": -0.1}], "angles_degrees": {"H–P–H": [93], "H–P–S": [99]}, "centre's_charge_e": {"intrinsic": 0.14, "Bader": 1.38}, "dipole_moment_D": 2.06, "highest_filled_level_eV": -6.97, "orbital_gap_eV": 6.59, "zero_point_energy_kJ_per_mol": 148.9, "entropy_at_298_K_J_per_mol_K": 300, "strongest_harmonic_infrared_bands_[cm⁻¹,km/mol]": [[802, 29], [982, 17], [1121, 29], [2370, 110], [3054, 18]], "atoms_Å": "P 0.000 0.000 0.000; H 0.882 0.630 -0.921; H 0.915 -1.052 0.282; C -0.092 -1.791 -2.503; S -1.243 -0.996 -1.360; H 0.519 -1.045 -3.012; H -0.690 -2.328 -3.239; H 0.547 -2.497 -1.974"}}, {"species": "PH2", "name": "phosphorus dihydride", "formula": "H2P", "spin": "doublet", "⟨S²⟩_in_ωB97M-V": 0.753, "starts_relaxed": {"by the learned potential": 8, "by DFT, until clearly higher": 3}, "in_PBE0-D3(BJ)": {"bonds_to_the_centre": [{"ligand": "H", "count": 2, "distances_Å": {"P–H": 1.423}, "bond_order": 1.0, "relaxed_force_constant_N_per_m": 329, "ligand's_intrinsic_charge_e": 0.01}], "angles_degrees": {"H–P–H": [91]}, "centre's_charge_e": {"intrinsic": -0.02, "Bader": 1.03}, "centre's_intrinsic_spin_population": 1.05, "dipole_moment_D": 0.58, "highest_filled_level_eV": -7.24, "orbital_gap_eV": 4.13, "zero_point_energy_kJ_per_mol": 35.3, "entropy_at_298_K_J_per_mol_K": 213, "strongest_harmonic_infrared_bands_[cm⁻¹,km/mol]": [[1116, 17], [2388, 48], [2398, 57]], "atoms_Å": "P 0.000 0.000 0.000; H -0.328 -0.285 1.355; H 1.155 -0.830 0.067"}}, {"species": "SMe", "name": "methanethiyl radical", "formula": "CH3S", "smiles": "C[S]", "spin": "doublet", "⟨S²⟩_in_ωB97M-V": 0.753}], "run_times": ["search over shapes, conformers and spins, with the learned potential OrbMol-v2, 3 runs (3 to 8 atoms): 6 to 17 s each on 4 vCPUs (AMD EPYC, Intel Xeon).", "PBE0-D3(BJ) relaxations and vibrations, in the DFT code, 3 runs (3 to 8 atoms): 12 to 59 s each on 4 vCPUs (AMD EPYC).", "single points in four functionals, with PBE0's charges and bond orders, in the DFT code, 3 runs (3 to 8 atoms): 11 to 37 s each on 4 vCPUs (AMD EPYC).", "CCSD(T) in a triple-zeta basis, and MP2 in a quadruple-zeta one, in the DFT code (8 atoms): 15 s on 8 vCPUs (AMD EPYC).", "CCSD(T) in a triple-zeta basis, and MP2 in a quadruple-zeta one, in the DFT code, 2 runs (3 to 5 atoms): 4 to 15 s each on 4 vCPUs (AMD EPYC).", "PBE0-D3(BJ) single points of the two unrelaxed fragments, in the DFT code (3 atoms): 9 s on 4 vCPUs (AMD EPYC)."]}